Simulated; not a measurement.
{"formula": "MgPt2", "space_group": "Cmcm", "property": "plasma frequency and Fermi velocity", "method": {"name": "r²SCAN", "program": "The DFT code and BoltzTraP2 26.3.1", "known_error": "In our tests on 28 metals, its plasma frequencies missed the measured ones by 13% in the median and were mostly too high, most of all in the magnets Fe and FeSn, at 1.7 and 2.6 times the measured."}, "notes": ["BoltzTraP2 interpolated the bands from 961 irreducible k-points. The sums over the Fermi surface are at 300 K, without spin–orbit coupling. The plasma frequency is Drude's, unscreened. All electrons are taken to have one mean free path λ, which isn't calculated. Correlations that make electrons heavier are left out."], "structure": {"cell": {"a": 3.903, "b": 12.015, "c": 3.951}, "sites": [["Mg", "4c", 0, 0.0893, 0.25], ["Pt", "4c", 0, 0.4185, 0.25], ["Pt", "4c", 0, 0.7437, 0.25]], "relaxed_in": "r²SCAN", "starting_structure": "a calculated one from the Alexandria database"}, "values": {"plasma_frequency_eV": 4.48, "rms_fermi_velocity_1e5_m_per_s": 5.19, "resistivity_times_mean_free_path_1e-16_ohm_m2": 14.1, "lowest_plasma_frequency_eV": 3.78, "highest_plasma_frequency_eV": 4.86, "resistivity_times_mean_free_path_along_best_axis_1e-16_ohm_m2": 11.9, "resistivity_times_mean_free_path_along_worst_axis_1e-16_ohm_m2": 18.8}, "ground_state": {"method": "r²SCAN", "program": "dft", "energy_above_hull_meV_per_atom": 52, "magnetic_order": "none"}, "notes_on_the_results": {"notes": ["The plasma frequency is 4.86 eV along c, 4.71 along a and 3.78 along b, with a root mean square of 4.48. On their own k-mesh, these sums have 0.44 states per eV and atom at the Fermi level.", "The resistivity times λ is 11.9 × 10⁻¹⁶ Ω m² along c, 13.3 along a and 18.8 along b, with a harmonic mean of 14.1.", "The remaining notes are on the crystal's structure and ground state.", "Another structure of this formula, one from Alexandria in space group I4_1/amd, lies 52 meV per atom below the crystal."]}, "run_times": {"this_property": ["r²SCAN single point with band energies, 3 runs (6 atoms, 480 k-points): from 18 s (bands at 149 k-points) to 39 s (bands at 320 k-points) on 4 vCPUs (Intel Xeon), summing to 80 s.", "r²SCAN single point with band energies, 2 runs (6 atoms, 480 k-points): 10 s (bands at 375 k-points) and 11 s (bands at 961 k-points) on 16 vCPUs (Intel Xeon).", "BoltzTraP2, band interpolation and Boltzmann transport, 3 runs (6 atoms, 4 bands): from 8 s (149 irreducible k-points) to 13 s (961 irreducible k-points) on 4 vCPUs (AMD EPYC), summing to 31 s.", "Together these used 13 vCPU-minutes."]}}